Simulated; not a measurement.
{"formula": "TlBiO2", "space_group": "C2/c", "property": "band gap", "method": {"name": "HSE06, without phonons or spin–orbit coupling, but for the values that name the coupling", "program": "dft", "known_error": "In our tests on 150 semiconductors to which it gave 1 to 4 eV, HSE06 missed the measured gap by 0.3 eV on average, and was up to about 1 eV too narrow in ionic ones."}, "notes": ["HSE06's band edges were sought on its k-mesh, at points where the ground state's bands lie at or near their edges, and where its own levels pointed to a narrower gap. So a place that symmetry doesn't fix is usually taken from those bands, and is only rough.", "The change that spin–orbit coupling makes to the gap is from HSE06 made self-consistent with it.", "In our tests on 16 gaps under 4 eV, HSE06 with the coupling was 0.2 eV narrower than measured on average, and it can be 1 eV narrower in an ionic crystal.", "Coordinates of k are in the reciprocal axes of the conventional cell."], "caution": "The crystal's structure or ground state is in some doubt; see the notes after the results.", "values": {"band_gap_eV": 1.76, "gap_type": "indirect", "valence_top_at": "near k = (0.34, 0, −0.19)", "conduction_bottom_at": "zone-boundary point k = (0, 1, 0)", "least_direct_gap_eV": 2.77, "least_direct_gap_at": "near k = (0, 0.76, 0)", "band_gap_with_spin_orbit_eV": 1.7, "least_direct_gap_with_spin_orbit_eV": 2.71}, "structure": {"cell": {"a": 7.551, "b": 10.103, "c": 5.611, "beta": 130.24}, "sites": [["Tl", "4e", 0, 0.1412, 0.25], ["Bi", "4e", 0, 0.599, 0.25], ["O", "8f", 0.2283, 0.4847, 0.2302]], "relaxed_in": "r²SCAN+rVV10", "starting_structure": "a calculated one, made by putting other elements into a structure from the Materials Project or the Crystallography Open Database and relaxing it with the learned potential PET-OMat"}, "ground_state": {"method": "r²SCAN+rVV10", "program": "dft", "energy_above_hull_meV_per_atom": 31, "band_gap_eV": 1.35, "band_gap_with_spin_orbit_eV": 1.28, "magnetic_order": "none"}, "notes_on_the_results": {"notes": ["The remaining notes are on the crystal's structure and ground state.", "The crystal lies 31 meV per atom above another structure of this formula, one from our own calculations in space group I-4."]}, "run_times": {"this_property": ["HSE06 single point with band energies, 2 runs (8 atoms): 6 s (3×3×3 k-mesh, bands at 3 k-points) and 11 s (90 k-points, bands at 5 k-points) on 16 vCPUs (AMD EPYC).", "HSE06+SOC single point with band energies (8 atoms, 3×3×3 k-mesh, bands at 3 k-points): 29 s on 16 vCPUs (AMD EPYC).", "Together these used 12 vCPU-minutes."]}}